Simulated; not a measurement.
{"formula": "Sc2Rh5GeB2", "space_group": "P4/mbm", "property": "electric field gradients and quadrupole couplings", "method": {"name": "r²SCAN", "program": "dft", "known_error": "In our tests on 74 crystals, 83 quadrupole couplings of various elements lay typically 10% from the measured ones, and within 25% four times in five, though small ones can be far off."}, "notes": ["The gradients are for atoms at rest. Vzz is the tensor's principal value of largest size. A coupling is the size of eQVzz/h, for the isotope's tabulated quadrupole moment Q (Stone, IAEA, INDC(NDS)-0833, 2021). A site's number counts its element's sites in the structure's order."], "caution": "Some of these results are doubtful; see the notes after them.", "values": {"sites": {"Sc": {"Vzz_1e21_V_per_m2": -2.06, "asymmetry": 0.38, "isotope": "45Sc", "quadrupole_coupling_size_MHz": 10.9, "highest_NQR_line_MHz": 2.31}, "Rh1": {"Vzz_1e21_V_per_m2": -7.93, "asymmetry": 0.07}, "Rh2": {"Vzz_1e21_V_per_m2": -3.77, "asymmetry": 0.94}, "Ge": {"Vzz_1e21_V_per_m2": 6.22, "asymmetry": 0.0, "isotope": "73Ge", "quadrupole_coupling_size_MHz": 29.5, "highest_NQR_line_MHz": 4.91}, "B": {"Vzz_1e21_V_per_m2": -0.47, "asymmetry": 0.29, "Vzz_axis": "along c", "isotope": "11B", "quadrupole_coupling_size_MHz": 0.46, "highest_NQR_line_MHz": 0.233}}}, "structure": {"cell": {"a": 9.141, "c": 3.144}, "sites": [["Sc", "4g", 0.1742, 0.6742, 0], ["Rh", "2c", 0, 0.5, 0.5], ["Rh", "8j", 0.0717, 0.2152, 0.5], ["Ge", "2a", 0, 0, 0], ["B", "4g", 0.3761, 0.8761, 0]], "relaxed_in": "r²SCAN", "starting_structure": "a calculated one from the Materials Cloud three-dimensional crystals database, as copied in the data set Massive Atomic Diversity"}, "ground_state": {"method": "r²SCAN", "program": "dft", "energy_above_hull_meV_per_atom": 0, "magnetic_order": "none"}, "notes_on_the_results": {"notes": ["By Löwdin's projections, B's p orbital along the axis of Vzz holds 0.90 electrons, and the two across it 0.86 each on average. These counts move charge from anions to cations, so they compare only between sites with like neighbours, and to about 0.03 electron. In our tests an imbalance of under 0.2 electron followed the gradient poorly.", "At Sc, Rh1, Rh2 and Ge, a coarser mesh of k-points may change the gradient by up to a quarter, or by 0.04 × 10²¹ V/m² where it is small.", "Where the asymmetry is near 1, Vzz's sign and axis say little."]}, "run_times": {"this_property": ["r²SCAN single point with electric field gradients, 2 runs (20 atoms): 13 s (324 k-points) and 18 s (700 k-points) on 16 vCPUs (AMD EPYC).", "r²SCAN single point (20 atoms, 324 k-points): 15 s on 16 vCPUs (AMD EPYC).", "Together these used 12 vCPU-minutes."]}}